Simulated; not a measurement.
{"formula": "BaPtAu3", "space_group": "P6_3/mmc", "property": "plasma frequency and Fermi velocity", "method": {"name": "r²SCAN", "program": "The DFT code and BoltzTraP2 26.3.1", "known_error": "In our tests on 28 metals, its plasma frequencies missed the measured ones by 13% in the median and were mostly too high, most of all in the magnets Fe and FeSn, at 1.7 and 2.6 times the measured."}, "notes": ["BoltzTraP2 interpolated the bands from 84 irreducible k-points. The sums over the Fermi surface are at 300 K, without spin–orbit coupling. The plasma frequency is Drude's, unscreened. All electrons are taken to have one mean free path λ, which isn't calculated. Correlations that make electrons heavier are left out."], "structure": {"cell": {"a": 6.725, "c": 5.926}, "sites": [["Ba", "2c", "1/3", "2/3", 0.25], ["Pt", "2a", 0, 0, 0], ["Au", "6h", 0.8038, 0.6076, 0.25]], "relaxed_in": "r²SCAN", "starting_structure": "a calculated one from the Alexandria database"}, "values": {"plasma_frequency_eV": 3.61, "rms_fermi_velocity_1e5_m_per_s": 6.2, "resistivity_times_mean_free_path_1e-16_ohm_m2": 24.3, "lowest_plasma_frequency_eV": 2.9, "highest_plasma_frequency_eV": 3.92, "resistivity_times_mean_free_path_along_best_axis_1e-16_ohm_m2": 21.6, "resistivity_times_mean_free_path_along_worst_axis_1e-16_ohm_m2": 32.5}, "ground_state": {"method": "r²SCAN", "program": "dft", "energy_above_hull_meV_per_atom": 60, "magnetic_order": "none"}, "notes_on_the_results": {"notes": ["The plasma frequency is 3.92 eV in the ab plane and 2.90 along c, with a root mean square of 3.61. On their own k-mesh, these sums have 0.30 states per eV and atom at the Fermi level.", "The resistivity times λ is 21.6 × 10⁻¹⁶ Ω m² in the ab plane and 32.5 along c, with a harmonic mean of 24.3."]}, "run_times": {"this_property": ["r²SCAN single point with band energies (10 atoms, 252 k-points, bands at 40 k-points): 30 s on 4 vCPUs (Intel Xeon).", "r²SCAN single point with band energies, 2 runs (10 atoms, 252 k-points): 16 s (bands at 84 k-points) and 30 s (bands at 320 k-points) on 16 vCPUs (Intel Xeon).", "BoltzTraP2, band interpolation and Boltzmann transport, 2 runs (10 atoms): 4 s (2 bands, 40 irreducible k-points) and 4 s (3 bands, 84 irreducible k-points) on 4 vCPUs (AMD EPYC).", "Together these used 15 vCPU-minutes."]}}